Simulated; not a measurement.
{"formula": "CsRb2PuI8", "space_group": "P2/m", "property": "relaxed structure and formation energy", "method": {"name": "r²SCAN+rVV10", "program": "dft", "known_error": "On compounds of Pa to Cm in our tests, with or without rVV10, it missed over 50 measured formation enthalpies by 0.07 to 0.08 eV per atom and 147 volumes by 2.2% on average."}, "notes": ["A learned potential took the relaxation's first steps, and DFT finished it. No distortion of lower symmetry was looked for, except any that an order of spins or orbitals brings, so the crystal may be unstable against one.", "The values with spin–orbit coupling rest on a further run, with no atom moved and the spins started along c. All the others leave it out. With Pa to Cm we haven't tested the coupling's effect on the formation energy against measurement, and it can differ much between functionals and between programs.", "The hull is built from a list of measured and predicted phases of these elements, in the same method. Most of those were relaxed by a learned potential and then loosely by DFT, which in a few left the potential's cell as it was.", "In our tests the cohesive energies of Th to Cm missed by up to 1 eV per atom.", "The density takes Pu's mass number as 244.", "The states at the Fermi level are averaged over about 0.1 eV.", "A label such as I1 counts that element's sites, in the structure's order.", "The formation energy is relative to bcc Cs, bcc Rb, distorted δ-Pu (not its usual form, antiferromagnetic in r²SCAN+rVV10, unlike the real metal) and solid I₂.", "Our list of phases has no other structure of this formula, so none was compared.", "A partly filled 5f shell has several states in r²SCAN, and a calculation can end in one that is up to 0.1 eV per atom above the lowest, with another gap and another ranking of the magnetic orders.", "The moments on plutonium are the spins alone, without the orbital moment, which opposes the spin and is usually as large or larger. The real moments on plutonium, and their order, may be quite different, or they may vanish.", "Plutonium has no stable isotope, so this crystal is radioactive.", "r²SCAN+rVV10 can give a metal moments that are too large, or that the real one lacks, and can choose the wrong order."], "caution": "Some of these results are doubtful; see the notes after them.", "values": {"formation_energy_eV_per_atom": -1.368, "energy_above_hull_meV_per_atom": 24, "cohesive_energy_eV_per_atom": 2.85, "band_gap_eV": 0.0, "states_at_fermi_level_per_eV_per_atom": 0.34, "unenhanced_sommerfeld_coefficient_mJ_per_K2_per_mol_of_atoms": 0.81, "density_g_per_cm3": 4.98, "volume_Å3_per_atom": 43.43, "magnetic_order": "antiferromagnetic", "kind_of_order_is_decided_in_this_method": true, "net_moment_μB_per_formula_unit": 0.0, "formation_energy_with_spin_orbit_eV_per_atom": -1.365, "band_gap_with_spin_orbit_eV": 0.0, "states_at_fermi_level_with_spin_orbit_per_eV_per_atom": 0.35, "dimensions_of_bonding": 3, "is_polar": false, "nearest_neighbours_Å": {"Pu–I": 3.0, "I–I": 3.21, "Rb–I": 3.61, "Cs–I": 3.97}, "neighbours": {"Cs": "12 I at 3.97 to 4.35 Å [distorted CsI₁₂ icosahedron]", "Rb": "10 I at 3.61 to 4.13 Å", "Pu": "6 I (4 at 3.00 and 2 at 3.03 Å) [PuI₆ octahedron, angles 83 to 97°]", "I1": "1 Pu at 3.03 Å, 2 Cs at 3.97 and 4.06 Å and 2 Rb at 4.13 Å", "I2": "2 I at 3.21 and 3.30 Å, 2 Rb at 3.61 Å and 2 Cs at 4.35 Å", "I3": "1 Pu at 3.00 Å, 3 Rb (1 at 3.69, 1 at 3.81 and 1 at 3.83 Å) and 1 Cs at 4.13 Å"}, "lowest_mixture_of_other_formulas": [{"formula": "Rb2PuI5", "space_group": "Pnma", "share_of_atoms": 0.667, "formation_energy_eV_per_atom": -1.611, "structure_is_by_analogy": true}, {"formula": "CsI3", "space_group": "Pnma", "share_of_atoms": 0.333, "formation_energy_eV_per_atom": -0.954, "structure_is_from": "the Materials Project"}], "energy_above_that_mixture_meV_per_atom": 24}, "structure": {"cell": {"a": 6.516, "b": 8.076, "c": 10.442, "beta": 108.49}, "sites": [["Cs", "1a", 0, 0, 0], ["Rb", "2n", 0.3336, 0.5, 0.6762], ["Pu", "1c", 0, 0, 0.5], ["I", "2m", 0.3719, 0, 0.7631], ["I", "2n", 0.2469, 0.5, 0.0008], ["I", "4o", 0.1833, 0.2576, 0.3604]], "relaxed_in": "r²SCAN+rVV10", "before_relaxation": {"source": "a calculated one from the Alexandria database", "space_group": "P2/m", "cell": {"a": 6.741, "b": 8.337, "c": 10.795, "beta": 107.54}, "sites": [["Cs", "1a", 0, 0, 0], ["Rb", "2n", 0.3331, 0.5, 0.6839], ["Pu", "1c", 0, 0, 0.5], ["I", "2m", 0.36, 0, 0.748], ["I", "2n", 0.2477, 0.5, 0.0025], ["I", "4o", 0.1832, 0.2556, 0.3714]]}}, "notes_on_the_results": {"notes": ["r²SCAN puts the filled 5f levels of plutonium too high and the empty ones too low, which can close a gap. Such salts are usually insulators, so the real crystal may well have a gap."]}, "run_times": {"relaxation_and_ground_state": ["The learned potential PET-OMat, first guess at the structure, which DFT may not use (12 atoms): 8 s on 4 vCPUs (Intel Xeon).", "r²SCAN+rVV10 single point (12 atoms, 24 k-points, spin-polarised): 4.3 min on 4 vCPUs (Intel Xeon).", "r²SCAN+rVV10 single point, 9 runs (spin-polarised, light settings): from 28 s (12 atoms, 60 k-points) to 4.1 min (24 atoms, 24 k-points) on 16 vCPUs, summing to 16 min.", "r²SCAN+rVV10 relaxation, 5 runs (spin-polarised): from 8.5 min (12 atoms, 72 k-points, 10 steps) to 17 min (24 atoms, 40 k-points, 7 steps) on 16 vCPUs (Intel Xeon), summing to 64 min.", "r²SCAN+rVV10 single point with band energies (24 atoms, 108 k-points, bands at 108 k-points, spin-polarised): 14 min on 16 vCPUs (Intel Xeon).", "r²SCAN+rVV10 single point with density of states (24 atoms, 20 k-points, 160-point k-mesh for the density of states, spin-polarised): 4.3 min on 16 vCPUs (Intel Xeon).", "r²SCAN+rVV10+SOC single point with density of states (24 atoms, 20 k-points, 160-point k-mesh for the density of states): 59 min on 16 vCPUs (Intel Xeon).", "Together these used 42 vCPU-hours."]}}